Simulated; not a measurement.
{"formula": "KCu3O2(AsO4)2", "space_group": "C2/m", "property": "relaxed structure and formation energy", "method": {"name": "r²SCAN", "program": "dft", "known_error": "On oxides and halides in our tests, it missed measured formation enthalpies by 0.07 eV per atom and volumes by 1% on average. Its competing phases and elements may have used any of our builds. Put on one zero, their energies agreed within 0.13 meV per atom in nine of ten, but about one magnetic run in fifty ended in another state."}, "notes": ["DFT took every step of the relaxation. No distortion of lower symmetry was looked for, except any that an order of spins or orbitals brings, so the crystal may be unstable against one.", "The hull is built from a list of measured and predicted phases of these elements, in the same method. Most of those were relaxed by a learned potential and then loosely by DFT, which in a few left the potential's cell as it was.", "In our tests the cohesive energies of 22 transition metals missed by 0.4 eV per atom on average, and a compound carries its elements' errors in proportion.", "A label such as Cu1 counts that element's sites, in the structure's order.", "The formation energy is relative to bcc K, fcc Cu, black As (not its usual form) and O₂ molecules.", "r²SCAN can choose the wrong magnetic order, or give one to a crystal that really has none."], "caution": "Some of these results are doubtful; see the notes after them.", "structure": {"cell": {"a": 9.906, "b": 5.949, "c": 7.931, "beta": 115.65}, "sites": [["K", "2a", 0, 0, 0], ["Cu", "2c", 0, 0, 0.5], ["Cu", "4f", 0.25, 0.25, 0.5], ["As", "4i", 0.4429, 0, 0.238], ["O", "4i", 0.2073, 0, 0.5988], ["O", "4i", 0.2939, 0, 0.282], ["O", "4i", 0.3894, 0, 0.0045], ["O", "8j", 0.0467, 0.2596, 0.3349]], "relaxed_in": "r²SCAN", "before_relaxation": {"source": "a calculated one from the Materials Project", "space_group": "C2/m", "cell": {"a": 10.086, "b": 5.991, "c": 8.242, "beta": 117.55}, "sites": [["K", "2a", 0, 0, 0], ["Cu", "2c", 0, 0, 0.5], ["Cu", "4f", 0.25, 0.25, 0.5], ["As", "4i", 0.433, 0, 0.2385], ["O", "4i", 0.2094, 0, 0.5989], ["O", "4i", 0.2858, 0, 0.2847], ["O", "4i", 0.3777, 0, 0.0097], ["O", "8j", 0.0412, 0.2561, 0.3388]]}}, "values": {"formation_energy_eV_per_atom": -1.014, "energy_above_hull_meV_per_atom": 104, "cohesive_energy_eV_per_atom": 3.93, "band_gap_eV": 0.23, "gap_is_direct": false, "least_direct_gap_eV": 0.42, "density_g_per_cm3": 4.25, "volume_Å3_per_atom": 13.16, "magnetic_order": "ferromagnetic", "kind_of_order_is_decided_in_this_method": false, "net_moment_μB_per_formula_unit": 2.0, "dimensions_of_bonding": 3, "is_polar": false, "nearest_neighbours_Å": {"As–O": 1.66, "Cu–O": 1.81, "K–O": 2.8}, "neighbours": {"K": "10 O (2 at 2.80, 4 at 2.93 and 4 at 3.18 Å)", "Cu1": "6 O (2 at 1.85 and 4 at 2.20 Å, the nearest two 180° apart) [CuO₆ octahedron, uneven bonds, angles 77 to 103°]", "Cu2": "6 O (2 at 1.81, 2 at 1.87 and 2 at 2.46 Å)", "As": "4 O (1 at 1.66, 1 at 1.69 and 2 at 1.73 Å) [AsO₄ tetrahedron]", "O1": "3 Cu (2 at 1.81 and 1 at 1.85 Å)", "O2": "1 As at 1.66 Å, 2 Cu at 2.46 Å and 1 K at 2.80 Å", "O3": "1 As at 1.69 Å and 2 K at 3.18 Å", "O4": "1 As at 1.73 Å, 2 Cu at 1.87 and 2.20 Å and 1 K at 2.93 Å"}, "shortest_distances_of_other_pairs_Å": {"Cu–Cu": 2.89, "K–Cu": 3.95}, "lowest_mixture_of_other_formulas": [{"formula": "KCu4(AsO4)3", "space_group": "C2/c", "share_of_atoms": 0.625, "formation_energy_eV_per_atom": -1.208, "structure_is_from": "the Materials Project"}, {"formula": "KCuAsO4", "space_group": "P-1", "share_of_atoms": 0.219, "formation_energy_eV_per_atom": -1.428, "structure_is_from": "our own calculations"}, {"formula": "O2", "space_group": "C2/m", "share_of_atoms": 0.083, "formation_energy_eV_per_atom": -0.028, "structure_is_from": "the Materials Project"}, {"formula": "Cu3O4", "space_group": "P2_1/c", "share_of_atoms": 0.073, "formation_energy_eV_per_atom": -0.668, "structure_is_by_analogy": true}], "energy_above_that_mixture_meV_per_atom": 104, "lower_form_from_a_second_start": {"space_group": "C2/m", "cell": {"a": 9.991, "b": 5.646, "c": 8.766, "beta": 120.46}, "sites": [["K", "2a", 0, 0, 0], ["Cu", "2c", 0, 0, 0.5], ["Cu", "4f", 0.25, 0.25, 0.5], ["As", "4i", 0.4149, 0, 0.2489], ["O", "4i", 0.2245, 0, 0.6109], ["O", "4i", 0.2772, 0, 0.3019], ["O", "4i", 0.3665, 0, 0.0412], ["O", "8j", 0.0325, 0.2476, 0.3548]]}}, "notes_on_the_results": {"notes": ["A second start reached a lower form with another magnetic state, so the kind of order isn't decided.", "Through its 6 O, each Cu shares edges with 4 Cu, and corners with 4 As. Through its 4 O, As shares corners with 6 Cu. That count leaves out K.", "Started from a learned potential's guess instead, DFT relaxes the crystal into another form, with space group C2/m and 13.32 Å³ per atom, which is 8 meV per atom lower. That form is antiferromagnetic, with moments of up to 0.96 μB within atomic spheres.", "Neighbours in that form: K has 12 O (2 at 2.69 and 10 at 3.22 to 3.49 Å, the nearest two 180° apart). Cu1 has 6 O (2 at 1.94 and 4 at 2.02 Å) [CuO₆ octahedron, angles 79 to 101°]. Cu2 has 6 O (2 at 1.80, 2 at 1.88 and 2 at 2.36 Å) [CuO₆ octahedron, uneven bonds, angles 86 to 94°]. As has 4 O (1 at 1.63, 1 at 1.66 and 2 at 1.78 Å) [AsO₄ tetrahedron, angles 106 to 120°]. O1 has 3 Cu (2 at 1.80 and 1 at 1.94 Å). O2 has 1 As at 1.66 Å, 2 Cu at 2.36 Å and 1 K at 2.69 Å. O3 has 1 As at 1.63 Å and 3 K (2 at 3.22 and 1 at 3.49 Å). O4 has 1 As at 1.78 Å, 2 Cu at 1.88 and 2.02 Å and 1 K at 3.27 Å. The shortest Cu–Cu distance is 2.82 Å and K–As 3.57 Å.", "The other values and the later notes are of the crystal, and not of that form.", "Another structure of this formula, one from the Materials Project in space group C2/m too but with its atoms arranged differently, lies 8 meV per atom below the crystal. That structure has a formation energy of −1.022 eV per atom and 13.3 Å³ per atom, and is listed with 16 atoms in its primitive cell. On its own mesh of k-points, that structure's gap is 0.4 eV in r²SCAN (a full calculation may find another magnetic order, and a gap that differs by about 1 eV).", "The band gap runs from the top of the valence bands at the zone-boundary point k = (0, 0, 0.5) in the minority spin to the bottom of the conduction bands at the zone-boundary point k = (1, 0, 0) in the other. The least direct gap within one spin lies at the zone-boundary point k = (1, 0, 0). Here k is in the reciprocal axes of the conventional cell.", "Without a U, the gap in r²SCAN of a compound with moments on an open d shell can be several times too narrow."]}, "run_times": {"relaxation_and_ground_state": ["r²SCAN single point, 4 runs (16 atoms): from 12 s (96 k-points, light settings) to 20 s (48 k-points, spin-polarised) on 4 vCPUs (AMD EPYC), summing to 68 s.", "r²SCAN single point, 25 runs (spin-polarised): from 8 s (16 atoms, 96 k-points, light settings) to 93 s (64 atoms, 60 k-points) on 16 vCPUs (AMD EPYC), summing to 10 min.", "r²SCAN relaxation, 3 runs (16 atoms, spin-polarised): from 18 s (96 k-points, 5 steps) to 39 s (196 k-points, 9 steps) on 16 vCPUs (AMD EPYC), summing to 78 s.", "r²SCAN single point with band energies, 2 runs (16 atoms, 240 k-points, spin-polarised): 16 s (bands at 21 k-points) and 38 s (bands at 172 k-points) on 16 vCPUs (AMD EPYC).", "Together these used 3.4 vCPU-hours."]}}